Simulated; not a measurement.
{"step": "(CH3)3CNH2* → CH3C(CH2)(CH3)NH2* + H*", "covered_by": "Br*, 6 in the cell, or 5.3 a nm²", "face": "Mo(110)", "about": "Part of a network of reactions for the thermal atomic layer deposition of Mo on itself. The slab was cut from the crystal at rev-vdW-DF2's lattice (a = 3.149 Å), and is 6.7 Å thick, with its lowest 50% of atoms held. In rev-vdW-DF2's tests of this slab with Cl, CO and an adatom, a finer k-mesh than the energies' moved an energy of adsorption by up to 0.03 eV (1.5%), a wider cell (where the site was the same) by 0.02 eV (0.8%), and more held layers by 0.02 eV (0.9%), where the percentages are of those energies' mean size. ", "method": "Plane-wave PAW DFT in our DFT code. rev-vdW-DF2 made the structures and vibrations, from starts that learned potentials proposed, and r²SCAN+rVV10, optB88-vdW and RPBE are single points on those structures. optB88-vdW is close kin to rev-vdW-DF2, so their agreement shows little. RPBE has no dispersion, so it binds large fragments too weakly, to the slab and to each other. A star marks what is adsorbed. Energies are electronic, with no zero-point energy unless they say so. PET-MAD ran with D3 dispersion. The slab is Mo64, with its lowest 32 atoms held, in a cell of 1.12 nm² by 25 Å, with a dipole correction. Its k-mesh is 2×2 shifted for structures and 3×3 for energies, which are extrapolated from a Gaussian smearing of 0.2 eV. Each energy had a search for lower electronic states. rev-vdW-DF2's also tested for a magnet, and the other methods have spin only where it found one. In a bond or a structure the slab's atoms are marked (s) and the layer's (l), and z is from the slab's highest atom under the layer alone. Atoms count as bonded within 1.22 times the sum of their covalent radii plus 0.1 Å, and hollows of different stacking aren't told apart. Wavenumbers are with the slab held still, so by the reduced mass the stretch of a bond to one of its atoms is too low, by up to about half where that atom is much the lighter. The layer is held still too, so the stretch of a heavy atom's bond to one of its light atoms can be several times too low. The layer's copies are spectators, and whatever the equation names is added to them. Every structure has that same count, which stay whole on the slab but are arranged anew, and its energy is taken against the layer alone, as its own search arranged it, which needn't be the lowest way. What is added can squeeze the spectators into the rest of a small cell, which can cost more than on a wide face at this coverage. Only a metal atom that is added, bare or in a complex, may bond to spectators, and not if one of its ligands is their like. Any other bond to one counts as another species, and so as another step. Whether such a layer would form, or last at a process's temperature, isn't tested here. Each reactant and product is at its lowest found, in a cell of its own with the whole layer.", "the_layer_alone_in_rev-vdW-DF2": {"copies_by_their_bonds": {"Br to 3 Mo": 6}}, "search": "The learned potential PET-MAD began 18 scans and 40 guesses with the bonds half made, tried tops in 64 further arrangements of the spectators, and refined the lowest. DFT tried 3 of its lowest paths, and a lower one may exist. Moves between sites, of the spectators too, are taken to be faster than the step.", "known_errors": ["Against 15 barriers of small molecules on Ru, Rh, Ir and NiAl, derived from measurements (three are those of functionals that match molecular beams, one of them RPBE), the mean absolute error was 0.41 eV (46% of the mean size) in rev-vdW-DF2, 0.50 (55%) in r²SCAN+rVV10, 0.35 (39%) in optB88-vdW and 0.16 (18%) in RPBE. On average rev-vdW-DF2 put the 7 from the gas 0.56 eV (77%) too low, the 5 splittings on the surface 0.29 eV (31%) too low and the 3 recombinations 0.28 eV (22%) too high. In rev-vdW-DF2, 29 differences between them of over 0.2 eV (0.87 on average) were 58% off, and 86% had the right sign. So rev-vdW-DF2 missed our pass mark (0.2 eV and 25%, with differences under 50% off and 85% right in sign). RPBE met it. Trends between faces are barely tested. No measured case had a halogen, a precursor or a large ligand, or was on Mo or a silicide.", "That check is of clean faces. Among spectators only two values were checked, water's binding among O on Ru and CO's barrier to burning among O on Rh (with 0.44 of a layer, against the measured 0.5), and the mean absolute error was 0.18 eV (20% of the mean size) in rev-vdW-DF2, 0.33 (37%) in r²SCAN+rVV10, 0.18 (21%) in optB88-vdW and 0.27 (30%) in RPBE. These are too few for a pass.", "A lower arrangement may exist. A fragment that is no step's reactant has seldom had such a start.", "Of 161 random states and tops on covered faces, a search twice as long from another seed found one lower by over 0.1 eV for 29 (18%), by 1.12 eV at most, and only a higher one for 25. It found one for 1 of the 2 that had none.", "In 14 random cases with no spin in the narrower cells, VASP's r²SCAN+rVV10 gave the saddles' heights over their two ends within 0.008 eV of this program's on average (1.0% of their mean size), and 0.04 eV at worst."], "outcome": "The top is a saddle that was converged on DFT's forces, with a negative curvature along its mode. DFT relaxations from its two sides gave the structures before and after it. Those could stop at 0.05 eV/Å, so either may be a shelf and no true minimum.", "top_above_the_reactants_eV": {"covered": {"rev-vdW-DF2": 0.82, "r²SCAN+rVV10": 0.84, "optB88-vdW": 0.94, "RPBE": 1.27, "range": "0.45 eV, 47% of their mean size (0.12 eV without RPBE)"}, "clean": {"rev-vdW-DF2": 0.64, "r²SCAN+rVV10": 0.66, "optB88-vdW": 0.72, "RPBE": 0.87}}, "top_above_the_free_molecule_eV": {"covered": {"rev-vdW-DF2": -0.13, "r²SCAN+rVV10": -0.26, "optB88-vdW": -0.13, "RPBE": 1.57, "range": "1.83 eV, 350% of their mean size (0.13 eV without RPBE)", "signs": "differ, but only by RPBE's"}, "clean": {"rev-vdW-DF2": -0.7, "r²SCAN+rVV10": -0.83, "optB88-vdW": -0.68, "RPBE": 0.5}}, "rise_of_the_top_from_the_clean_face_eV": {"rev-vdW-DF2": 0.58, "r²SCAN+rVV10": 0.57, "optB88-vdW": 0.55, "RPBE": 1.06, "range": "0.51 eV, 74% of their mean size (0.03 eV without RPBE)", "signs": "agree"}, "rates": {"about": "By transition-state theory, at kT/h over the highest in free energy of the top and the two sides, with no tunnelling, diffusion or count of equivalent paths. Where two fragments meet, a constant is per site, and is to be multiplied by both coverages. The adsorbate's atoms vibrate harmonically on a rigid slab, with imaginary modes and those under 50 cm⁻¹ raised to that, which understates the entropy of what is loosely bound. They leave out the layer's own vibrations and the entropy of its arrangements. The products apart have no energy here, so no rise to them is counted.", "°C": [200, 300, 400], "forward": {"rev-vdW-DF2_zero_point_change_to_the_top_eV": -0.2, "rev-vdW-DF2_prefactor_over_the_top_at_300_°C_per_s": "2.0e+12", "log10_rate_constant_per_s": {"rev-vdW-DF2": [5.6, 6.8, 7.7], "r²SCAN+rVV10": [5.4, 6.6, 7.5], "optB88-vdW": [4.3, 5.7, 6.8], "RPBE": [0.8, 2.8, 4.3], "range": [4.8, 4.0, 3.4], "range_without_RPBE": [1.3, 1.1, 0.9]}}, "from_the_gas": {"about": "Of an ideal gas that is trapped at every collision, and then either leaves or takes this step, on 15 sites a nm². It assumes a free way to where the path begins, which may be a ready hole in the layer, so the real chance may be orders of magnitude lower.", "collisions_per_site_and_s_at_10_Pa": [9400.0, 8600.0, 7900.0], "log10_chance_per_collision_if_the_way_in_is_free": {"rev-vdW-DF2": [-3.0, -3.3, -3.5], "r²SCAN+rVV10": [-1.6, -2.1, -2.5], "optB88-vdW": [-2.9, -3.3, -3.5], "RPBE": [-21.0, -18.2, -16.2], "range": [19.4, 16.1, 13.7], "range_without_RPBE": [1.4, 1.2, 1.0]}}}, "in_rev-vdW-DF2": {"apart": {"(CH3)3CNH2*": "N to 1 Mo", "H*": "H to 3 Mo"}, "along_the_path": {"before": {"eV_against_the_top_on_the_structures_mesh": -0.56, "parting_C1–H3_Å": 1.12, "bonded": "N to 1 Mo"}, "top": {"eV_against_the_top_on_the_structures_mesh": 0.0, "parting_C1–H3_Å": 1.53, "bonded": "C to 1 Mo; H to 2 Mo; N to 1 Mo"}, "after": {"eV_against_the_top_on_the_structures_mesh": -0.53, "parting_C1–H3_Å": 2.36, "bonded": "C to 1 Mo; H to 3 Mo; N to 1 Mo"}}, "at_the_top": {"bonds_to_the_slab_Å": {"C1–Mo(s)": [2.39], "H3–Mo(s)": [1.84, 2.13], "N14–Mo(s)": [2.29]}, "own_bonds_Å": {"C1–C5": 1.53, "C5–C6": 1.54, "C5–C10": 1.53, "C5–N14": 1.5}, "bader_charge_e": -0.31, "bader_charges_e": {"C1": -0.23, "C5": 0.33, "C6": 0.01, "C10": 0.01, "N14": -1.03}, "work_function_eV": {"the_layer_alone": 4.43, "with_it": 3.8}, "wavenumbers_cm-1": "1048i 83 97 125 158 178 215 227 275 361 368 420 462 511 581 635 726 750 867 893 922 964 1008 1050 1077 1095 1156 1216 1300 1343 1360 1367 1378 1418 1439 1446 1554 1615 2813 2893 2931 2964 2995 2999 3013 3022 3271 3328", "to_the_nearest_spectators_Å": ["H16–Br(l) 2.47", "H15–Br(l) 2.52", "H4–Br(l) 3.05"], "structure_Å": "C1 0.00 0.00 2.36; H2 -0.99 -0.50 2.38; H3 1.00 0.37 1.27; H4 0.71 -0.66 2.88; C5 -0.09 1.35 3.07; C6 -0.66 1.16 4.48; H7 -1.65 0.67 4.44; H8 0.01 0.54 5.08; H9 -0.78 2.13 4.99; C10 1.26 2.06 3.18; H11 1.69 2.34 2.19; H12 1.17 3.00 3.75; H13 2.00 1.41 3.67; N14 -1.02 2.23 2.28; H15 -0.93 3.20 2.61; H16 -1.99 1.95 2.50; Mo(s) -0.19 -0.22 -0.01; Mo(s) 2.50 -0.20 -0.13; Mo(s) -1.12 2.35 -0.01; Br(l) -4.00 0.57 2.10; Br(l) -0.44 5.62 2.11; Br(l) 3.63 -1.02 2.08"}}, "notes": ["In RPBE the reactant lies above the free molecule at this structure, so barriers and rates from that state mean little there."], "doubts": ["The barrier to getting through the layer from the gas has no estimate here, and may be what limits this step."], "run_times": ["a search for a fragment's layers with the learned potential PET-MAD (78 atoms): 1,186 s on 16 vCPUs (AMD EPYC).", "anneals by molecular dynamics, and relaxations with a learned potential, and not DFT (70 atoms): 137 s on one shared H100.", "relaxations with a learned potential, and not DFT (70 atoms): 1 s on one shared H100.", "rev-vdW-DF2 relaxation of a slab in our DFT code, 5 runs (70 atoms): 35 to 66 s each on 16 vCPUs (AMD EPYC).", "rev-vdW-DF2 single point on a slab in our DFT code, with a search for lower electronic states, 4 runs (70 to 86 atoms): 18 to 619 s each on 16 vCPUs (AMD EPYC, Intel Xeon).", "a search for a fragment's poses with the learned potential PET-MAD (80 atoms): 191 s on 16 vCPUs (AMD EPYC).", "a search for a step's saddles with the learned potential PET-MAD, 2 runs (80 to 86 atoms): 791 to 1,342 s each on 16 vCPUs (AMD EPYC).", "a search for a fragment's poses among spectators with the learned potential PET-MAD (86 atoms): 469 s on 16 vCPUs (Intel Xeon).", "rev-vdW-DF2 search for a saddle and its ends in our DFT code, with the learned potential PET-MAD choosing the steps (86 atoms): 803 s on 16 vCPUs (AMD EPYC).", "r²SCAN+rVV10 single point on a slab in our DFT code, with a search for lower electronic states, 2 runs (70 to 86 atoms): 139 to 280 s each on 16 vCPUs (AMD EPYC, Intel Xeon).", "optB88-vdW single point on a slab in our DFT code, with a search for lower electronic states, 2 runs (70 to 86 atoms): 60 to 65 s each on 16 vCPUs (AMD EPYC, Intel Xeon).", "RPBE single point on a slab in our DFT code, with a search for lower electronic states, 2 runs (70 to 86 atoms): 41 to 48 s each on 16 vCPUs (AMD EPYC, Intel Xeon).", "rev-vdW-DF2 force constants of an adsorbate by finite differences in our DFT code, 3 runs (86 atoms): 458 to 541 s each on 16 vCPUs (AMD EPYC)."]}